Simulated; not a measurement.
{"formula": "La5ScZn6", "space_group": "Immm", "property": "magnetic ground state among collinear orders", "method": {"name": "r²SCAN", "program": "dft", "known_error": "On metals with no moment on V to Ni or in an f shell in our tests, it told rightly whether a magnet has a net moment or is an antiferromagnet in 4 of 7, gave moments to 7 of 18 that have no magnetic order, and made weak magnets' moments several times too large. Its competing phases and elements may have used any of our builds. Put on one zero, their energies agreed within 0.13 meV per atom in nine of ten, but about one magnetic run in fifty ended in another state."}, "structure": {"cell": {"a": 5.164, "b": 7.368, "c": 15.697}, "sites": [["La", "2a", 0, 0, 0], ["La", "4i", 0, 0, 0.3222], ["La", "4j", 0.5, 0, 0.1628], ["Sc", "2d", 0.5, 0, 0.5], ["Zn", "4h", 0, 0.2029, 0.5], ["Zn", "8l", 0, 0.2776, 0.1526]], "relaxed_in": "r²SCAN", "starting_structure": "a calculated one from the Alexandria database"}, "values": {"magnetic_order": "none", "kind_of_order_is_decided_in_this_method": true, "net_moment_μB_per_formula_unit": 0.0}, "ground_state": {"method": "r²SCAN", "program": "dft", "energy_above_hull_meV_per_atom": 27}, "notes_on_the_results": {"notes": ["No lower state came from starting with parallel or opposed spins."]}}